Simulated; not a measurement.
{"formula": "AgNO3", "space_group": "R3c", "property": "large polarons", "method": {"name": "r²SCAN, by Fröhlich's model and Feynman's solution of it, from the band masses, the Born charges and the vibrations at Γ", "program": "dft", "known_error": "In our tests on six simple semiconductors and halides, the electrons' coupling lay within 20% of the value that follows from measurements in five (listed by Devreese, arXiv:cond-mat/0004497) and was half of it in CuCl (whose measured phonon we took from memory), and holes, edges of d or f bands and compounds of Pb, Bi or Po weren't tested."}, "notes": ["Masses are in electron masses, at the polar phonons' energy from each band edge, and α is the Fröhlich coupling. The model leaves out short-range forces, which can trap a carrier whatever its α.", "Here k is in the reciprocal vectors of the cell that is given.", "The remaining notes are on the crystal's structure and ground state.", "r²SCAN puts Cu's and Ag's filled d levels too high, so such a compound's gap is typically 0.8 to 1.5 eV too narrow, and can close."], "caution": "Some of these results are doubtful; see the notes after them.", "values": {"electron_frohlich_coupling": 6.0, "electron_polaron_binding_meV": null, "electron_polaron_mass_m_e": null, "hole_frohlich_coupling": 11.7, "hole_polaron_binding_meV": null, "hole_polaron_mass_m_e": null, "mean_longitudinal_polar_phonon_meV": 25}, "structure": {"cell": {"a": 5.155, "c": 16.388}, "sites": [["Ag", "6a", 0, 0, 0], ["N", "6a", 0, 0, 0.2246], ["O", "18b", 0.1263, 0.3981, 0.3907]], "relaxed_in": "r²SCAN", "starting_structure": "a calculated one from the Materials Project"}, "ground_state": {"method": "r²SCAN", "program": "dft", "energy_above_hull_meV_per_atom": 0, "magnetic_order": "none"}, "notes_on_the_results": {"notes": ["ε∞ is 3.42 and ε₀ is 7.46, and 1/ε∞ − 1/ε₀, as a mean over directions, is 0.162. The longitudinal polar modes that screen most lie between 10 and 174 meV. One mean stands for them only roughly.", "Electrons, at Γ: the conductivity mass is 1.5, and α uses ⟨√m⟩² = 1.7. Summed over the polar modes, α is 6.00, and with a mean phonon of 24 meV the length √(ħ/2mω) is 9.7 Å. The polaron is bound by 158 meV, and its mass is 14. By direction and band, the masses run from about 1.1 to 6.3 or more, so one mass stands for them only roughly. The polaron's binding and mass count as no value, since so strongly coupled a carrier may well trap itself and hop, which a large polaron's model doesn't describe.", "Holes, at a point near k = (0.29, 0.29, 0): the conductivity mass is 4.8, and α uses ⟨√m⟩² = 6.2, over 2 bands. Summed over the polar modes, α is 11.71, and with a mean phonon of 23 meV the length √(ħ/2mω) is 5.1 Å. The polaron is bound by 403 meV, and its mass is 3300. With the band's anisotropy, the coupling is taken to add to the polaron's mass as α = 14.53 would in a round band. The bands' mixing, which is left out, would make the polaron heavier. By direction and band, the masses run from about 1.8 to 38 or more, so one mass stands for them only roughly. The polaron's binding and mass count as no value, since so strongly coupled a carrier may well trap itself and hop, which a large polaron's model doesn't describe."]}, "run_times": {"this_property": ["r²SCAN DFPT Γ-point phonons, permittivity and Born charges with their ground state (10 atoms, 128 k-points, 128-point k-mesh for the density and further k-points of its own for the field's response): 27 s on 4 vCPUs (AMD EPYC 9R45).", "r²SCAN single point with band energies (10 atoms, 108 k-points, bands at 56 k-points): 6 s on 4 vCPUs (AMD EPYC).", "r²SCAN single point with band energies (10 atoms, 108 k-points, bands at 197 k-points): 8 s on 16 vCPUs (AMD EPYC).", "Together these used 4.3 vCPU-minutes."]}}